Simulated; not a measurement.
{"step": "HCOOH* → HCO* + OH*", "covered_by": "chd*, 2 in the cell, or 1.2 a nm²", "abbreviations": {"chd": "1,3-cyclohexadiene, C6H8"}, "face": "Ru(10-15)", "about": "Part of a network of reactions for the thermal atomic layer deposition of Ru on itself. The slab was cut from the crystal at rev-vdW-DF2's lattice (a = 2.711, c = 4.276 Å), and is 7.2 Å thick, with its lowest 50% of atoms held. It has narrow (0001) terraces, between steps of both close-packed sorts. In rev-vdW-DF2's tests of this slab with Cl, CO and an adatom, a finer k-mesh than the energies' moved an energy of adsorption by up to 0.01 eV (0.6%), a wider cell (where the site was the same) by 0.01 eV (0.6%), and more held layers by 0.13 eV (7.0%), where the percentages are of those energies' mean size.", "method": "Plane-wave PAW DFT in our DFT code. rev-vdW-DF2 made the structures and vibrations, from starts that learned potentials proposed, and r²SCAN+rVV10, optB88-vdW and RPBE are single points on those structures. optB88-vdW is close kin to rev-vdW-DF2, so their agreement shows little. RPBE has no dispersion, so it binds large fragments too weakly, to the slab and to each other. A star marks what is adsorbed. Energies are electronic, with no zero-point energy unless they say so. PET-MAD ran with D3 dispersion. The slab is Ru100, with its lowest 50 atoms held, in a cell of 1.69 nm² by 25 Å, with a dipole correction. Its k-mesh is 2×2 shifted for structures and 2×2 shifted for energies, which are extrapolated from a Gaussian smearing of 0.2 eV. Each energy had a search for lower electronic states. rev-vdW-DF2's also tested for a magnet, and the other methods have spin only where it found one. In a bond or a structure the slab's atoms are marked (s) and the layer's (l), and z is from the slab's highest atom under the layer alone. Atoms count as bonded within 1.22 times the sum of their covalent radii plus 0.1 Å, and hollows of different stacking aren't told apart. Wavenumbers are with the slab held still, so by the reduced mass the stretch of a bond to one of its atoms is too low, by up to about half where that atom is much the lighter. The layer is held still too, so the stretch of a heavy atom's bond to one of its light atoms can be several times too low. The layer's copies are spectators, and whatever the equation names is added to them. Every structure has that same count, which stay whole on the slab but are arranged anew, and its energy is taken against the layer alone, as its own search arranged it, which needn't be the lowest way. What is added can squeeze the spectators into the rest of a small cell, which can cost more than on a wide face at this coverage. Only a metal atom that is added, bare or in a complex, may bond to spectators, and not if one of its ligands is their like. Any other bond to one counts as another species, and so as another step. Whether such a layer would form, or last at a process's temperature, isn't tested here. Each reactant and product is at its lowest found, in a cell of its own with the whole layer.", "the_layer_alone_in_rev-vdW-DF2": {"copies_by_their_bonds": {"C to 1 Ru (×4)": 2}}, "search": "The learned potential PET-MAD began 18 scans and 40 guesses with the bonds half made, tried tops in 112 further arrangements of the spectators, and refined the lowest. DFT tried 3 of its lowest paths, and a lower one may exist. Moves between sites, of the spectators too, are taken to be faster than the step.", "known_errors": ["Against 15 barriers of small molecules on Ru, Rh, Ir and NiAl, derived from measurements (three are those of functionals that match molecular beams, one of them RPBE), the mean absolute error was 0.41 eV (46% of the mean size) in rev-vdW-DF2, 0.50 (55%) in r²SCAN+rVV10, 0.35 (39%) in optB88-vdW and 0.16 (18%) in RPBE. On average rev-vdW-DF2 put the 7 from the gas 0.56 eV (77%) too low, the 5 splittings on the surface 0.29 eV (31%) too low and the 3 recombinations 0.28 eV (22%) too high. In rev-vdW-DF2, 29 differences between them of over 0.2 eV (0.87 on average) were 58% off, and 86% had the right sign. So rev-vdW-DF2 missed our pass mark (0.2 eV and 25%, with differences under 50% off and 85% right in sign). RPBE met it. Trends between faces are barely tested. No measured case had a halogen, a precursor or a large ligand, or was on Mo or a silicide.", "That check is of clean faces. Among spectators only two values were checked, water's binding among O on Ru and CO's barrier to burning among O on Rh (with 0.44 of a layer, against the measured 0.5), and the mean absolute error was 0.18 eV (20% of the mean size) in rev-vdW-DF2, 0.33 (37%) in r²SCAN+rVV10, 0.18 (21%) in optB88-vdW and 0.27 (30%) in RPBE. These are too few for a pass.", "A lower arrangement may exist. A fragment that is no step's reactant has seldom had such a start.", "Of 161 random states and tops on covered faces, a search twice as long from another seed found one lower by over 0.1 eV for 29 (18%), by 1.12 eV at most, and only a higher one for 25. It found one for 1 of the 2 that had none.", "In 14 random cases with no spin in the narrower cells, VASP's r²SCAN+rVV10 gave the saddles' heights over their two ends within 0.008 eV of this program's on average (1.0% of their mean size), and 0.04 eV at worst."], "outcome": "The top is a saddle that was converged on DFT's forces, with a negative curvature along its mode. DFT relaxations from its two sides gave the structures before and after it. Those could stop at 0.05 eV/Å, so either may be a shelf and no true minimum.", "top_above_the_reactants_eV": {"covered": {"rev-vdW-DF2": 0.43, "r²SCAN+rVV10": 0.47, "optB88-vdW": 0.4, "RPBE": 0.39, "range": "0.08 eV, 19% of their mean size (0.07 eV without RPBE)"}, "clean": {"rev-vdW-DF2": 0.44, "r²SCAN+rVV10": 0.48, "optB88-vdW": 0.39, "RPBE": 0.43}}, "top_above_the_free_molecule_eV": {"covered": {"rev-vdW-DF2": -0.69, "r²SCAN+rVV10": -0.89, "optB88-vdW": -0.75, "RPBE": 0.08, "range": "0.97 eV, 161% of their mean size (0.20 eV without RPBE)", "signs": "differ, but only by RPBE's"}, "clean": {"rev-vdW-DF2": -0.87, "r²SCAN+rVV10": -1.12, "optB88-vdW": -0.9, "RPBE": -0.1}}, "top_above_the_products_eV": {"covered": {"rev-vdW-DF2": 1.26, "r²SCAN+rVV10": 1.44, "optB88-vdW": 1.06, "RPBE": 0.69, "range": "0.75 eV, 67% of their mean size (0.38 eV without RPBE)"}, "clean": {"rev-vdW-DF2": 1.48, "r²SCAN+rVV10": 1.64, "optB88-vdW": 1.36, "RPBE": 1.17}}, "reaction_energy_eV": {"covered": {"rev-vdW-DF2": -0.83, "r²SCAN+rVV10": -0.96, "optB88-vdW": -0.66, "RPBE": -0.3, "range": "0.66 eV, 96% of their mean size (0.30 eV without RPBE)", "signs": "agree"}, "clean": {"rev-vdW-DF2": -1.05, "r²SCAN+rVV10": -1.16, "optB88-vdW": -0.97, "RPBE": -0.74}}, "rise_of_the_top_from_the_clean_face_eV": {"rev-vdW-DF2": 0.18, "r²SCAN+rVV10": 0.23, "optB88-vdW": 0.15, "RPBE": 0.18, "range": "0.08 eV, 43% of their mean size (0.08 eV without RPBE)", "signs": "agree"}, "rates": {"about": "By transition-state theory, at kT/h over the highest in free energy of the top and the two sides, with no tunnelling, diffusion or count of equivalent paths. Where two fragments meet, a constant is per site, and is to be multiplied by both coverages. The adsorbate's atoms vibrate harmonically on a rigid slab, with imaginary modes and those under 50 cm⁻¹ raised to that, which understates the entropy of what is loosely bound. They leave out the layer's own vibrations and the entropy of its arrangements.", "°C": [200, 300, 400], "forward": {"rev-vdW-DF2_zero_point_change_to_the_top_eV": -0.07, "rev-vdW-DF2_prefactor_over_the_top_at_300_°C_per_s": "7.9e+12", "log10_rate_constant_per_s": {"rev-vdW-DF2": [8.9, 9.7, 10.2], "r²SCAN+rVV10": [8.5, 9.3, 9.9], "optB88-vdW": [9.3, 10.0, 10.5], "RPBE": [9.4, 10.1, 10.6], "range": [0.9, 0.8, 0.7], "range_without_RPBE": [0.8, 0.7, 0.6]}}, "backward": {"rev-vdW-DF2_zero_point_change_to_the_top_eV": 0.05, "rev-vdW-DF2_prefactor_over_the_top_at_300_°C_per_s": "2.7e+13", "log10_rate_constant_per_s": {"rev-vdW-DF2": [-0.5, 1.9, 3.7], "r²SCAN+rVV10": [-2.4, 0.4, 2.3], "optB88-vdW": [1.6, 3.7, 5.1], "RPBE": [5.5, 6.9, 7.9], "range": [7.9, 6.5, 5.6], "range_without_RPBE": [4.0, 3.3, 2.8]}}, "from_the_gas": {"about": "Of an ideal gas that is trapped at every collision, and then either leaves or takes this step, on 15 sites a nm². It assumes a free way to where the path begins, which may be a ready hole in the layer, so the real chance may be orders of magnitude lower.", "collisions_per_site_and_s_at_10_Pa": [12000.0, 11000.0, 10000.0], "log10_chance_per_collision_if_the_way_in_is_free": {"rev-vdW-DF2": [0.0, 0.0, 0.0], "r²SCAN+rVV10": [0.0, 0.0, 0.0], "optB88-vdW": [0.0, 0.0, 0.0], "RPBE": [-4.6, -4.4, -4.2], "range": [4.6, 4.4, 4.2], "range_without_RPBE": [0.0, 0.0, 0.0]}}}, "in_rev-vdW-DF2": {"apart": {"HCOOH*": "O to 1 Ru (×2); C to 1 Ru", "HCO*": "C to 3 Ru; H to 1 Ru; O to 2 Ru", "OH*": "O to 2 Ru"}, "along_the_path": {"before": {"eV_against_the_top_on_the_structures_mesh": -0.49, "parting_C2–O4_Å": 1.43, "bonded": "O to 1 Ru (×2); C to 1 Ru"}, "top": {"eV_against_the_top_on_the_structures_mesh": 0.0, "parting_C2–O4_Å": 2.04, "bonded": "O to 1 Ru (×2); C to 1 Ru"}, "after": {"eV_against_the_top_on_the_structures_mesh": -1.0, "parting_C2–O4_Å": 2.71, "bonded": "O to 1 Ru; C to 1 Ru; O to 2 Ru"}}, "at_the_top": {"bonds_to_the_slab_Å": {"O1–Ru(s)": [2.1], "C2–Ru(s)": [2.04], "O4–Ru(s)": [2.09]}, "own_bonds_Å": {"O1–C2": 1.26, "C2–H3": 1.11, "O4–H5": 0.98}, "bader_charge_e": -0.74, "bader_charges_e": {"O1": -1.09, "C2": 0.73, "H3": 0.08, "O4": -0.98, "H5": 0.52}, "work_function_eV": {"the_layer_alone": 4.21, "with_it": 4.33}, "wavenumbers_cm-1": "204i 74 78 195 325 359 406 448 529 729 852 1212 1380 2918 3520", "to_the_nearest_spectators_Å": ["H5–H(l) 2.77", "O1–H(l) 3.86"], "structure_Å": "O1 0.00 0.00 2.03; C2 0.77 -0.98 1.88; H3 1.37 -1.31 2.75; O4 -0.02 -2.86 1.80; H5 -0.96 -2.90 1.53; Ru(s) -0.52 0.38 0.02; Ru(s) 0.89 -2.01 0.12; H(l) -2.18 -5.31 2.18; H(l) -3.81 -0.53 2.33"}}, "notes": ["Some of the clean face's values are from a cell of another width."], "doubts": ["The barrier to getting through the layer from the gas has no estimate here, and may be what limits this step.", "Some of these results are doubtful; see the notes after them."], "notes_on_the_results": {"doubts": ["In rev-vdW-DF2 1 of 5 starts of HCOOH* on the clean face didn't stay as they were. The lowest of those became COOH* + H*, 0.36 eV below the given state, which may be short-lived."]}, "run_times": ["a search for a fragment's layers with the learned potential PET-MAD (198 atoms): 7,000 s on 16 vCPUs (AMD EPYC).", "anneals by molecular dynamics, and relaxations with a learned potential, and not DFT (128 atoms): 88 s on one shared H100.", "relaxations with a learned potential, and not DFT (128 atoms): 2 s on one shared H100.", "rev-vdW-DF2 relaxation of a slab in our DFT code, 4 runs (128 atoms): 254 to 761 s each on 16 vCPUs (AMD EPYC).", "rev-vdW-DF2 single point on a slab in our DFT code, with a search for lower electronic states, 3 runs (128 to 133 atoms): 129 to 779 s each on 16 vCPUs (AMD EPYC, Intel Xeon).", "a search for a fragment's poses with the learned potential PET-MAD (105 atoms): 786 s on 16 vCPUs (AMD EPYC).", "a search for a step's saddles with the learned potential PET-MAD, 2 runs (105 to 133 atoms): 603 to 2,466 s each on 16 vCPUs (AMD EPYC, Intel Xeon).", "a search for a fragment's poses among spectators with the learned potential PET-MAD (133 atoms): 583 s on 16 vCPUs (Intel Xeon).", "rev-vdW-DF2 search for a saddle and its ends in our DFT code, with the learned potential PET-MAD choosing the steps (133 atoms): 1,781 s on 16 vCPUs (AMD EPYC).", "r²SCAN+rVV10 single point on a slab in our DFT code, with a search for lower electronic states, 2 runs (128 to 133 atoms): 284 to 312 s each on 16 vCPUs (AMD EPYC).", "optB88-vdW single point on a slab in our DFT code, with a search for lower electronic states, 2 runs (128 to 133 atoms): 104 to 223 s each on 16 vCPUs (AMD EPYC, Intel Xeon).", "RPBE single point on a slab in our DFT code, with a search for lower electronic states, 2 runs (128 to 133 atoms): 68 to 73 s each on 16 vCPUs (AMD EPYC).", "rev-vdW-DF2 force constants of an adsorbate by finite differences in our DFT code (133 atoms): 1,053 s on 16 vCPUs (AMD EPYC)."]}